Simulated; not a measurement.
{"material": "amorphous W₅₆N₃₉Mo₅", "nominal_atomic_percent": {"Mo": 5.0, "N": 39.0, "W": 56.0}, "how_its_cells_were_made": "The learned potential PET-MAD-S 1.6 cooled 6 melts of about 100 atoms (starting temperature 3900 to 4400 K) at 87 to 96 K/ps, with its pressure corrected to DFT's, to 45% of their starting temperature, and then to 300 K in a few ps. VASP, in r²SCAN at one k-point, without spin, then relaxed each glass's atoms and volume at 0 K. Springs keep nitrogen atoms from pairing while a cell is hot, so a real melt might lose that nitrogen as gas. So fast a quench leaves more disorder than a real glass has, and the composition may really crystallise or unmix.", "cell": "Number 6 of 6. One cell's values scatter about the glass's.", "atoms_in_the_cell": {"Mo": 5, "N": 40, "W": 57}, "structure": {"method": "A learned potential's quench, relaxed in r²SCAN by VASP.", "cubic_cell_side_angstrom": 10.89, "positions_angstrom": {"Mo": [[2.7, 0.53, 9.0], [10.23, 1.71, 7.84], [8.38, 4.16, 6.54], [6.11, 2.78, 5.24], [5.57, 0.23, 9.62]], "N": [[9.69, 9.37, 10.28], [3.43, 4.1, 2.21], [4.81, 4.68, 10.51], [9.28, 3.08, 2.15], [8.0, 6.82, 9.72], [0.97, 8.15, 0.74], [3.16, 9.0, 1.39], [5.92, 2.4, 9.86], [0.82, 1.52, 9.33], [3.8, 5.59, 5.66], [0.37, 10.87, 1.77], [7.57, 4.49, 8.38], [4.52, 7.62, 10.48], [9.61, 0.94, 3.49], [2.71, 7.58, 8.48], [9.5, 7.22, 1.03], [5.55, 10.72, 0.93], [7.75, 9.54, 5.52], [9.99, 5.39, 6.87], [5.55, 7.91, 8.05], [9.7, 8.27, 3.27], [6.9, 7.12, 5.86], [2.36, 10.67, 4.88], [1.57, 4.23, 6.94], [1.63, 8.37, 3.49], [4.28, 6.9, 2.13], [1.56, 5.13, 9.78], [5.64, 2.73, 7.27], [7.07, 4.71, 2.1], [10.71, 7.01, 9.04], [10.07, 3.47, 9.19], [1.37, 7.02, 6.01], [8.44, 1.09, 10.79], [5.06, 9.94, 3.69], [10.83, 0.94, 5.91], [9.83, 8.16, 6.63], [1.08, 5.33, 3.3], [3.24, 2.41, 8.27], [6.38, 2.29, 1.73], [1.72, 10.45, 10.55]], "W": [[3.58, 0.0, 0.56], [4.56, 1.0, 7.17], [8.45, 4.43, 3.63], [9.66, 1.22, 1.43], [8.8, 6.47, 5.55], [0.79, 0.65, 3.69], [7.34, 1.41, 7.32], [2.88, 7.29, 4.79], [5.87, 5.45, 5.23], [6.38, 0.15, 4.97], [0.4, 6.38, 10.88], [1.47, 3.37, 8.79], [1.49, 10.58, 6.66], [2.87, 4.61, 4.08], [8.76, 10.07, 3.81], [6.65, 9.51, 7.32], [0.16, 10.42, 9.2], [5.23, 0.94, 2.63], [0.18, 3.49, 3.23], [5.34, 3.64, 2.89], [4.19, 6.39, 7.47], [7.87, 8.05, 2.11], [3.87, 2.68, 10.23], [2.9, 2.12, 2.34], [1.14, 2.65, 5.72], [10.24, 6.29, 2.73], [7.48, 10.33, 0.87], [8.28, 10.7, 9.22], [0.93, 8.26, 7.67], [3.43, 5.91, 9.89], [1.16, 1.4, 0.49], [3.68, 3.67, 6.63], [2.51, 8.56, 10.37], [9.51, 10.24, 6.49], [5.2, 8.59, 1.22], [6.29, 3.78, 0.42], [6.36, 8.43, 4.46], [7.03, 6.49, 7.78], [8.28, 5.67, 0.72], [7.72, 1.74, 3.11], [9.38, 5.45, 8.85], [2.25, 7.09, 1.98], [5.58, 4.29, 8.58], [5.99, 6.33, 2.68], [3.39, 1.56, 4.85], [9.11, 2.0, 5.27], [3.94, 9.22, 8.03], [1.99, 4.23, 0.75], [6.47, 8.19, 9.91], [0.46, 5.26, 5.43], [10.13, 3.84, 0.41], [2.99, 9.94, 3.12], [4.05, 9.57, 5.56], [10.19, 9.18, 1.35], [9.16, 8.28, 8.56], [8.11, 2.7, 9.52], [0.12, 8.25, 4.91]]}}, "density": {"method": "The volume that VASP's r²SCAN gave after the learned potential's quench.", "known_error": "Against 31 measured amorphous metals it was 3% high on average, and its root-mean-square error in a change was 9%.", "g_per_cm3": 14.8}, "resistivity": {"method": "Calculated by the Kubo–Greenwood formula, in r²SCAN without spin, by our plane-wave PAW DFT code, at 500 eV on a shifted 3×3×3 mesh. The formula's delta function is broadened to a half-width of 0.1 eV at 1/e of its height. The conductivity is averaged over the axes. The structure is VASP's relaxed one, with no thermal motion, so the temperature enters only by the Fermi function. Spin–orbit coupling, localisation beyond the cell, and a real sample's impurities, voids and surfaces are left out.", "known_error": "It narrowly missed our bar on 93 measured amorphous metals with under 40% of Mn, Fe and Co. It was about 10% low on average, and the root-mean-square error of the logarithm was 26% (32% among films), against 53% for one constant. By a split made afterwards, the 71 that are based on transition metals give 21% against 28%, with 83% of clearly different pairs in the right order, where our bar is 85%. All ten that measure over 300 µΩ cm came out at 0.4 to 0.7 of that. Only one of the 93 held nitrogen, and none was a boride or phosphide of an early transition metal.", "cautions": ["Some of these results are doubtful; see the notes after them."], "at_300_k_microohm_cm": 262.0, "at_other_broadenings_microohm_cm": {"0.05 eV": 267.0, "0.2 eV": 240.0, "0.4 eV": 219.0}, "notes_on_the_results": {"cautions": ["In this cell, the program found no broadening at which the conductivity is level at 300 K.", "The ten checked alloys that were calculated at over 200 µΩ cm came out at 0.5 to 1.4 of their measured values, and mostly too low."]}}, "density_of_states": {"method": "Our sums over the same levels, in r²SCAN without spin, by our plane-wave PAW DFT code, each broadened by exp(−x²/s²) with s = 0.15 eV, and counting both spins.", "known_error": "It wasn't checked against measurements. A measured Sommerfeld coefficient is larger than the bare one, by the electrons' coupling to vibrations and spins.", "at_the_fermi_level_per_ev_and_atom": 0.4}, "run_times": ["r²SCAN ground state and Kubo–Greenwood sums in our DFT code (102 atoms): 147 s on 16 vCPUs (AMD EPYC)."]}